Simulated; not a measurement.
{"formula": "Cd3BeS4", "space_group": "P-43m", "property": "point defect", "of": {"defect": "S on Cd's site"}, "method": {"name": "HSE06 supercell at one k-point, with the atoms held where r²SCAN left them after a search in PBEsol, and corrected for its size", "program": "VASP 6.6.1, with our DFT code for the band gap and the permittivities, and pydefect 0.10.1 for the correction"}, "notes": ["VASP then ran HSE06 on six of the defect's structures and on the perfect cell, with the atoms held. Those are the states that were stable in r²SCAN or might become so, and the hybrid hasn't tested any other charge. The valence-band top is the perfect cell's highest level, moved by r²SCAN's step from its k-point to the true top, and the gap of 2.8 eV is HSE06's by our DFT code.", "Only the nearest neighbours are listed, so longer bonds may be left out.", "The remaining notes are on the crystal's structure and ground state.", "The gap in r²SCAN is typically 20 to 30% too narrow, by our tests."], "caution": "Some of these results are doubtful; see the notes after them.", "values": {"host_band_gap_eV": 2.76, "stable_charges": [3, 2, 1, 0, -2], "further_charges_may_be_stable": true, "transition_levels": [{"charges": "+3/+2", "above_valence_band_eV": 0.03, "below_conduction_band_eV": 2.72}, {"charges": "+2/+1", "above_valence_band_eV": 0.41, "below_conduction_band_eV": 2.34}, {"charges": "+1/0", "above_valence_band_eV": 0.78, "below_conduction_band_eV": 1.98}, {"charges": "0/-2", "above_valence_band_eV": 1.97, "below_conduction_band_eV": 0.78}]}, "structure": {"cell": {"a": 5.616}, "sites": [["Cd", "3c", 0, 0.5, 0.5], ["Be", "1a", 0, 0, 0], ["S", "4e", 0.2216, 0.2216, 0.2216]], "relaxed_in": "r²SCAN", "starting_structure": "a calculated one from the Alexandria database"}, "ground_state": {"method": "r²SCAN", "program": "our DFT code", "energy_above_hull_meV_per_atom": 51, "magnetic_order": "none"}, "notes_on_the_results": {"notes": ["Charges from +4 to −2 were calculated, in a supercell of 48 atoms whose images lie 9.7 Å apart. There, at one mean-value k-point, away from Γ, VASP relaxed 25 defect structures with PBEsol, and then, with r²SCAN, the best at each charge that the defect held. A relaxation stops, often at its first step in the second functional, once it is predicted to gain under 4 meV more in the first or 8 meV in the second, and that gain is counted. One that runs out of steps may have up to 50 meV left. The size correction (after Kumagai and Oba) uses a static permittivity of 9.0.", "As the Fermi level rises through the gap, the defect's charge goes from +3 to +2, then +1, then 0, then −2. (+3/+2) lies 0.03 eV above the valence-band top and 2.72 eV below the conduction-band bottom. (+2/+1) lies 0.41 eV above the valence-band top and 2.34 eV below the conduction-band bottom. (+1/0) lies 0.78 eV above the valence-band top and 1.98 eV below the conduction-band bottom. (0/−2) lies 1.97 eV above the valence-band top and 0.78 eV below the conduction-band bottom. It takes more than one electron at once, but there the charge −1 lies 0.09 eV higher, so near that a negative U isn't shown.", "Counting from the valence-band top, the study from r²SCAN's energies, in the same gap, has (+2/+1) at 0.45 eV; (+1/0) at 0.83 eV; (0/−2) at 1.96 eV.", "At a charge of +3, with one unpaired electron and 64% of the atoms' spin on one S, it has 3 S at 2.04 to 2.16 Å, where Cd had 4 S at 2.54 Å (of which 1 S is now 2.95 Å away). At a charge of +2, it has 4 S at 2.00 to 2.68 Å, where Cd had 4 S at 2.54 Å, and lies 0.3 Å off the site, and one S atom has moved 0.9 Å towards the defect's site. At a charge of +1, with one unpaired electron and 77% of the atoms' spin on three S, it has 2 S at 2.11 Å, where Cd had 4 S at 2.54 Å (of which 2 S are now 2.99 Å away), and lies 0.6 Å off the site. At a charge of 0, it has 3 S at 2.10 to 2.58 Å, where Cd had 4 S at 2.54 Å (of which 1 S is now 3.30 Å away), and lies 0.8 Å off the site. At a charge of −2, it has 1 S at 2.15 Å and 2 Cd at 2.58 to 2.62 Å, where Cd had 4 S at 2.54 Å (of which 3 S are now 3.22 to 3.50 Å away), and lies 1.7 Å off the site, and one S atom has moved 1.0 Å away from the defect's site.", "That near the valence-band top, and at so high a charge, (+3/+2) may not lie in the gap at all, given the error of the correction for the cell's size.", "HSE06 often makes so wide a gap too narrow, by a few tenths of an eV or, in the widest, by over 2 eV, so levels may lie further from one edge or both than is given, and one just inside the true gap may be missed."], "on_the_method": {"known_error": "This sort of defect wasn't checked systematically, but donors' levels deeper than 0.1 eV were 0.3 eV from measured ones on average, and anion vacancies' 0.5 eV."}}, "run_times": {"this_property": ["Our DFT code, r²SCAN single point (8 atoms, 54 k-points): 6 s on 4 vCPUs (AMD EPYC).", "Our DFT code, HSE06 single point with band energies (8 atoms, 54 k-points, bands at 2 k-points): 23 s on 16 vCPUs (AMD EPYC).", "Our DFT code, r²SCAN single point with band energies (8 atoms, 5×5×5 k-mesh, bands at 4 k-points): 6 s on 4 vCPUs (AMD EPYC).", "Our DFT code, r²SCAN DFPT Γ-point phonons, permittivity and Born charges with their ground state (8 atoms, 5×5×5 k-mesh, further k-points of its own for the field's response): 24 s on 16 vCPUs (AMD EPYC).", "pydefect, finite-size charge corrections, 31 runs: 2 to 3 s each on 4 vCPUs, summing to 69 s.", "Its runs, timed or not, include those on the perfect crystal, and the semilocal search for the defect's structures."]}}